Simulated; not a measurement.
{"formula": "Ti3Te4", "space_group": "P6_3/m", "property": "band gap", "method": {"name": "HSE06, without phonons or spin–orbit coupling", "program": "dft", "known_error": "In our tests HSE06 left no gap in two magnets that are measured to have one of about 1 eV or more."}, "notes": ["The calculation keeps the crystal's symmetry, so it could miss a gap that needs orbitals or charges to order, or atoms to pair."], "caution": "Some of these results are doubtful; see the notes after them.", "structure": {"cell": {"a": 10.523, "c": 3.869}, "sites": [["Ti", "6h", 0.4909, 0.1227, 0.25], ["Te", "2c", "1/3", "2/3", 0.25], ["Te", "6h", 0.3419, 0.2915, 0.25]], "relaxed_in": "r²SCAN+rVV10", "starting_structure": "a guess, made by putting other elements into another crystal's structure, and relaxing or resizing it with learned potentials"}, "values": {"band_gap_eV": 0.0, "sizes_of_the_largest_moments_within_atomic_spheres_μB": {"Ti": 1.05}}, "ground_state": {"method": "r²SCAN+rVV10", "program": "dft", "energy_above_hull_meV_per_atom": 12, "band_gap_eV": 0.0, "band_gap_with_spin_orbit_eV": 0.0, "magnetic_order": "ferrimagnetic", "kind_of_order_is_decided_in_this_method": false}, "notes_on_the_results": {"notes": ["Neither spin has a gap at the Fermi level in HSE06.", "HSE06's run for the gap ends with other moments than the ground state's: the net moment per formula unit goes from 0.47 to 1.12 μB.", "The remaining notes are on the crystal's structure and ground state.", "The crystal lies 12 meV per atom above another structure of this formula, one from the Materials Project in space group C2/m.", "The magnetic order is undecided, since the lowest states are too close to rank with confidence. Only some starts reach its moments, and DFT often gives such a metal moments that the real one lacks, so this one's may not be real.", "In its magnetic order, a distortion strains the crystal by up to 0.5% and shifts atoms by up to 0.02 Å, which is averaged out in the structure that is given."]}, "run_times": {"this_property": ["HSE06 single point with band energies (14 atoms, 48 k-points, bands at 9 k-points, spin-polarised): 2.8 min on 16 vCPUs (AMD EPYC).", "HSE06 single point with band energies (14 atoms, 48 k-points, bands at 9 k-points, spin-polarised): 3.6 min on 32 vCPUs (AMD EPYC).", "PBEsol+U single point, 3 runs (14 atoms, 12 k-points, spin-polarised): 18 to 46 s each on 4 vCPUs (AMD EPYC), summing to 98 s.", "PBEsol+U search for the lowest filling of the orbitals (14 atoms, 12 k-points, spin-polarised, light settings): 7.3 min on 4 vCPUs (AMD EPYC).", "PBEsol+U single point, 5 runs (14 atoms, 12 k-points, spin-polarised): 32 s to 3.3 min each on 4 vCPUs (AMD EPYC), summing to 8.8 min.", "Together these used 3.9 vCPU-hours."]}}